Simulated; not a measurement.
{"formula": "Cs2KTl3Cl6", "space_group": "C2/m", "property": "orbital make-up of the electronic states", "method": {"name": "r²SCAN+rVV10, with Löwdin's projections of the states", "program": "our DFT code", "known_error": "In our tests on 61 crystals, our DFT code and VASP agreed within 0.05 eV on a centre and 1 point on a share nine times in ten, but another choice of orbitals often changes a share by 10 to 60% of itself, and typically moves a centre by 0.1 eV, or by 0.3 for an early metal's d and 0.7 for a metal's p."}, "notes": ["Our DFT code projects the states on free atoms' orbitals, made orthogonal by Löwdin's method, and our own script averages over energy, so counts and shares are approximate.", "A shell's centre is the mean energy of the middle 80% of its filled states, over all its element's atoms, and its marks are the means around their 10% and 90% points. Its count includes its share of the bonds, so a formally empty shell has one too.", "Energies are from the valence-band top, and states are counted down to −17 eV. A shell may have gaps between its marks, so its centre is a mean and needn't be a level. Weight in a distant band can pull a mark far out, and the centre too.", "The shares of the highest filled and the lowest empty state are means over any states that are degenerate with them. Those within 0.3 eV can differ, since a flatter band nearby can outweigh that state.", "The rest of the states lies in shells that aren't named, such as most elements' outer s, or in no orbital, as between the atoms. Most metals' empty p shells aren't projected on, so their neighbours' counts and shares take in part of that weight.", "The empty d shell of Cs isn't projected on, so the other atoms' shares take in part of that weight.", "These states are calculated without spin–orbit coupling, which would split Cs 5p and Tl 6p.", "The remaining notes are on the crystal's structure and ground state.", "Without spin–orbit coupling, the gap in r²SCAN+rVV10 of a halide of Tl or Pb is typically about 10% too narrow.", "With spin–orbit coupling a gap in r²SCAN+rVV10 is usually too narrow, so it needn't be nearer the real one than the gap without."], "caution": "The crystal's structure or ground state is in some doubt; see the notes after the results.", "values": {"filled_shells": {"Cs 5p": {"electrons_per_atom": 5.9, "centre_eV": -6.7, "lower_mark_eV": -6.8, "upper_mark_eV": -6.2}, "K 3p": {"electrons_per_atom": 6.0, "centre_eV": -12.01, "lower_mark_eV": -12.1, "upper_mark_eV": -11.9}, "Tl 6s": {"electrons_per_atom": 1.9, "centre_eV": -3.2, "lower_mark_eV": -4.3, "upper_mark_eV": -0.2}, "Tl 6p": {"electrons_per_atom": 0.8, "centre_eV": null, "lower_mark_eV": null, "upper_mark_eV": -1.4}, "Cl 3p": {"electrons_per_atom": 5.6, "centre_eV": -1.5, "lower_mark_eV": -2.6, "upper_mark_eV": -0.6}}, "shares_within_0.3_eV_of_the_valence_band_top_percent": {"Cl 3p": 69, "Tl 6s": 28, "Tl 6p": 1, "the rest": 2}, "shares_within_0.3_eV_of_the_conduction_band_bottom_percent": {"Tl 6p": 74, "Cl 3p": 5, "the rest": 20}, "shares_of_the_highest_filled_state_percent": {"Cl 3p": 69, "Tl 6s": 27, "Tl 6p": 1, "the rest": 3}, "shares_of_the_lowest_empty_state_percent": {"Tl 6p": 67, "Cl 3p": 4, "the rest": 29}}, "structure": {"cell": {"a": 19.027, "b": 4.866, "c": 8.697, "beta": 89.77}, "sites": [["Cs", "4i", 0.3167, 0, 0.7532], ["K", "2a", 0, 0, 0], ["Tl", "2c", 0, 0, 0.5], ["Tl", "4i", 0.3429, 0, 0.2525], ["Cl", "4i", 0.1595, 0, -0.0213], ["Cl", "4i", 0.1632, 0, 0.515], ["Cl", "4i", 0.4981, 0, 0.2438]], "relaxed_in": "r²SCAN+rVV10", "starting_structure": "a calculated one from the Alexandria database"}, "ground_state": {"method": "r²SCAN+rVV10", "program": "our DFT code", "energy_above_hull_meV_per_atom": 38, "magnetic_order": "none"}, "notes_on_the_results": {"notes": ["Part of Tl 6p lies far down, among the s bands, which pull its lower mark down to −13.8 eV, and can pull its centre too, which comes out at −4.06 eV, so neither is given as a value.", "The highest energy at which Cs 5p holds most of the states is −6.53 eV, and the next band begins 2.15 eV above that. The highest energy at which K 3p holds most of the states is −11.93 eV, and the next band begins 2.15 eV above that.", "The remaining notes are on the crystal's structure and ground state.", "The crystal's relaxation moved far from the starting structure."]}, "run_times": {"this_property": ["Our DFT code, r²SCAN+rVV10 single point with density of states (12 atoms, 108 k-points, 1,008-point k-mesh for the density of states): 60 s on 16 vCPUs (Intel Xeon)."]}}